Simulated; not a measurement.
{"formula": "Ta4ZnAlC2", "space_group": "P-6m2", "property": "optical response and colour of a metal", "method": {"name": "r²SCAN", "program": "dft", "known_error": "In our tests on 21 metals, its reflectance near 633 nm missed the measured one by 4 percentage points in the median, but by 19 to 28 in copper, TiN and AuAl₂, and in an earlier test by 38 in VN."}, "notes": ["The spectrum is that of independent particles, without local fields or spin–orbit coupling. The free electrons' damping isn't calculated, but taken as 0.1 eV. The transitions between bands are smeared by 0.1 eV, and their lifetimes, which would smooth peaks and dips, are left out.", "A reflectance is a flat surface's at normal incidence, and the colour is that of its mirror reflection in daylight. They and ε are means over polarisations. The film is free-standing and has that mean ε, and the sunlight is AM1.5G. The sphere is far smaller than the wavelength, and a value for a range is a mean over photon energy. The dip is the lowest clear local minimum from 390 to 750 nm, and its place is only rough.", "The lowest plasmon is taken as the first energy at which ε₁ rises through zero with an ε₂ under 2, or under 5 if that zero is sharp. The strongest peak of energy loss can lie far higher. Over 8 eV ε₁ often grazes zero, so the plasmon can be many eV wide, and another zero could have counted. Its energy hasn't been tested against measurement."], "values": {"unscreened_plasma_energy_of_free_electrons_eV": 3.78, "least_unscreened_plasma_energy_over_polarisations_eV": 2.75, "polarisation_of_plasmon_and_onset": "across c", "lowest_plasmon_eV": 19.62, "interband_onset_eV": null, "reflectance_percent": {"450 nm": 42, "550 nm": 44, "633 nm": 52, "650 nm": 54}, "permittivity_at_633_nm": {"ε1": -1.6, "ε2": 16}, "dip_in_reflectance": {"wavelength_nm": 440, "reflectance_percent": 42}, "interband_ε2": {"0.5 eV": 43, "0.75 eV": 31, "1 eV": 24, "1.25 eV": 30, "1.5 eV": 30, "2 eV": 15, "3 eV": 15, "5 eV": 8.9}, "plasmonic_quality_−ε1/ε2_at_633_nm": 0.1, "colour_CIELAB": {"L*": 73, "a*": 5, "b*": 3, "C*": 6}, "sunlight_absorbed_by_an_opaque_piece_percent": 46, "daylight_through_a_10_nm_film_percent": 32, "width_of_hyperbolic_range_eV": 0.0, "absorption_of_a_small_sphere_in_water_um2_per_um3": {"400 to 700 nm": 14, "700 to 1350 nm": 4.7}, "mean_interband_ε2_from_800_to_2500_nm": 31}, "structure": {"cell": {"a": 3.095, "c": 13.777}, "sites": [["Ta", "2g", 0, 0, 0.338], ["Ta", "2h", "1/3", "2/3", 0.1593], ["Zn", "1a", 0, 0, 0], ["Al", "1d", "1/3", "2/3", 0.5], ["C", "2i", "2/3", "1/3", 0.2472]], "relaxed_in": "r²SCAN", "starting_structure": "a calculated one from the Open Quantum Materials Database"}, "ground_state": {"method": "r²SCAN", "program": "dft", "energy_above_hull_meV_per_atom": 62, "magnetic_order": "none"}, "notes_on_the_results": {"notes": ["The free electrons' plasma energy is 3.78 eV (4.2 across c and 2.8 along c). The plasmon is given for light polarised across c, where the crystal conducts best. That polarisation's ε₁ first rises through zero at 0.92 eV, but with an ε₂ of 29 that is too damped to count as a plasmon. The lowest zero that is sharp, or has little loss, is the plasmon at 19.62 eV.", "Up to 8 eV, the mean ε₂ of the transitions between bands has local peaks of 33 at 1.4 eV, 17 at 3.4 eV and 11 at 5.8 eV. For light polarised across c, the ε₂ of the transitions between bands is already over 1 at 0.3 eV, the lowest energy that is looked at, so no onset is given. A clear window, in which it stays under 1 just above the plasmon, is looked for only where the plasmon lies under 5 eV.", "At 633 nm, by axis, ε is −2.9 + 17i across c and 1.2 + 15i along c. Depending on the polarisation, it reflects 54% across c and 47% along c, a contrast of 7 points.", "The absorption of a small sphere of it in water has no strong, clear peak between 0.5 and 5 eV, but rises to 46 μm² per μm³ by 5 eV. The sphere's plasmon needs ε₁ near −3.5 and a small ε₂.", "From 5.77 eV to 7.52 eV, ε₁ is negative for one polarisation and positive for another, and that is the widest of several such stretches. But to count as hyperbolic it has to be larger in size than ε₂ in both, and no such range is 0.05 eV wide. Within that stretch it comes nearest at 6.08 eV, where ε is −2.7 + 9.9i across c and 2.9 + 9.6i along c."]}, "run_times": {"this_property": ["r²SCAN single point with independent-particle optics (8 atoms, 784 k-points, 95 bands, k·p interpolation between the k-points): 71 s on 4 vCPUs (AMD EPYC)."]}}